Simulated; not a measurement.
{"formula": "Ni(NO3)2·6H2O", "space_group": "P-1", "property": "refractive index and optical absorption", "method": {"name": "r²SCAN+U+rVV10 by independent particles, moved to HSE06's gap, without excitons, local fields, phonons or spin–orbit coupling", "program": "dft", "known_error": "We have no test on magnets, and in our tests on 54 other crystals with direct gaps over 1.2 eV, it missed the refractive index measured below the gap by 3% on average."}, "notes": ["In a magnet one shift for all transitions is crude, and those within an ion's own shell, which colour many such crystals, are missing.", "The nitrate ion also absorbs light near 4.1 eV, by an excitation within the ion, which a band gap leaves out (in water at 303 nm: Holliman et al., 2017, Sci. Rep. 7, 11105).", "The onsets share the error of HSE06's gap. In our tests on 44 magnetic insulators of 3d metals, HSE06 missed the measured gap, mostly an edge of absorption, by 0.7 eV on average, and was usually too wide.", "Coordinates of k are in the reciprocal axes of the conventional cell.", "The remaining notes are on the crystal's structure and ground state.", "In our tests on oxides of divalent Mn or Ni, the gap in r²SCAN with a U was mostly too narrow, by up to 1.8 eV.", "r²SCAN+U+rVV10 can choose the wrong magnetic order, or give one to a crystal that really has none."], "caution": "The crystal's structure or ground state is in some doubt; see the notes after the results.", "values": {"refractive_index_at_long_wavelengths": 1.58, "electronic_permittivity": 2.48, "refractive_index_at_589_nm": 1.59, "refractive_index_at_589_nm_by_polarisation": {"nearly perpendicular to the ab plane": 1.46, "at 7° from a": 1.64, "at 6° from b": 1.67}, "birefringence_at_long_wavelengths": 0.198, "birefringence_at_589_nm": 0.211, "abbe_number": 50, "onset_of_direct_absorption_at_1_per_μm_eV": 5.7, "onset_above_band_gap_eV": 0.68, "onset_of_direct_absorption_at_10_per_μm_eV": 6.4, "direct_absorption_at_589_nm_per_μm": 0, "efficiency_of_an_ideal_solar_cell_0.5_μm_thick_by_direct_absorption_percent": 0.0}, "measured": ["Measured: refractive index 1.47 (least principal value).", "Measured: refractive index 1.422 (single crystal, at 589 nm, least principal value).", "Measured: refractive index 1.555 (single crystal, at 589 nm, middle principal value)."], "structure": {"cell": {"a": 5.652, "b": 7.597, "c": 11.163, "alpha": 107.13, "beta": 97.64, "gamma": 100.55}, "sites": [["N", "2i", 0.0637, 0.2617, 0.3882], ["N", "2i", 0.2861, 0.0543, 0.1277], ["H", "2i", 0.0858, 0.7191, 0.3957], ["H", "2i", 0.1041, 0.8773, 0.3327], ["H", "2i", 0.1125, 0.1518, 0.887], ["H", "2i", 0.1876, 0.5995, 0.1921], ["H", "2i", 0.2433, 0.4007, 0.1328], ["H", "2i", 0.2731, 0.566, 0.9857], ["H", "2i", 0.2987, 0.6009, 0.6342], ["H", "2i", 0.3405, 0.691, 0.8997], ["H", "2i", 0.3247, 0.013, 0.6211], ["H", "2i", 0.3585, 0.0825, 0.8707], ["H", "2i", 0.3602, 0.1523, 0.5445], ["H", "2i", 0.5537, 0.5472, 0.6377], ["Ni", "2i", 0.3379, 0.3546, 0.7667], ["O", "2i", 0.036, 0.743, 0.3164], ["O", "2i", 0.1501, 0.7782, 0.5891], ["O", "2i", 0.1332, 0.4129, 0.3685], ["O", "2i", 0.1453, 0.1611, 0.1223], ["O", "2i", 0.2044, 0.888, 0.1234], ["O", "2i", 0.2014, 0.1496, 0.3868], ["O", "2i", 0.2477, 0.5675, 0.8975], ["O", "2i", 0.2842, 0.192, 0.8797], ["O", "2i", 0.2982, 0.5364, 0.1441], ["O", "2i", 0.3809, 0.5003, 0.6395], ["O", "2i", 0.4194, 0.1376, 0.6263], ["O", "2i", 0.485, 0.8881, 0.8616]], "relaxed_in": "r²SCAN+U+rVV10 (U = 2.4 eV on Ni)", "starting_structure": "a measured one from the Crystallography Open Database"}, "ground_state": {"method": "r²SCAN+U+rVV10", "program": "dft", "energy_above_hull_meV_per_atom": 0, "magnetic_order": "antiferromagnetic", "kind_of_order_is_decided_in_this_method": false}, "notes_on_the_results": {"notes": ["Every transition is moved up by 1.46 eV, which makes the least direct gap 5.09 eV, as in HSE06. The band gap in HSE06 is 5.01 eV, and without phonons nothing is absorbed between the two.", "The transition across r²SCAN+U+rVV10's least direct gap, at a point near k = (0.02, 0.3, 0.07), is forbidden or nearly so: its Kane energy 2|p|²/m is under 0.01 eV. The first transition at that point whose mean Kane energy is 1 eV or more lies 1.61 eV higher.", "Direct absorption that is under 1 per μm, but can still matter in a thick piece, begins at the least direct gap of 5.09 eV.", "Some polarisation reaches 1 per μm at 5.66 eV, and at 6.01 eV all of them do, a spread of 0.35 eV. The first polarisation lies at 42° from b and the last at 25° from c, 75° apart. In between, the strongest absorption falls back to 1.9 per μm, at 5.96 eV.", "Up to 12 eV, the mean ε₂, smoothed by 0.1 eV, has a peak of 4.8 at 7.1 eV.", "The remaining notes are on the crystal's structure and ground state.", "Its volume ends 8% smaller than in the measured structure from which it began. The calculation leaves out thermal and zero-point expansion.", "The magnetic order is undecided, since the lowest states are too close to rank with confidence."]}, "run_times": {"this_property": ["HSE06 single point with band energies (54 atoms, 18 k-points, bands at 7 k-points, spin-polarised): 3.1 min on 16 vCPUs (Intel Xeon).", "r²SCAN+U+rVV10 single point with independent-particle optics (54 atoms, 105 k-points, 239 bands, k·p interpolation between the k-points, spin-polarised): 3.4 min on 16 vCPUs (AMD EPYC).", "r²SCAN+U+rVV10 single point with independent-particle optics (54 atoms, 105 k-points, 1 k-point for the optics, 87 empty bands, spin-polarised): 5.3 min on 16 vCPUs (Intel Xeon).", "Together these used 3.1 vCPU-hours."]}}